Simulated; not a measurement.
{"step": "Al(CH3CH(CH2)CH3)2Cl* → Al(CH3CH(CH2)CH3)Cl* + CH3CH(CH2)CH3*", "abbreviations": {"CH3CH(CH2)CH3": "isobutyl, C4H9"}, "face": "Ni₂Al₃(10-11)", "about": "Part of a network of reactions for the thermal atomic layer deposition of Ni2Al3 on itself. The slab was cut from the crystal at rev-vdW-DF2's lattice (a = 4.023, c = 4.895 Å), and is 8.5 Å thick, with its lowest 56% of atoms held and Al outermost. In rev-vdW-DF2 it had the lowest surface energy of 27 endings of 9 low-index faces that aren't polar, each in its smallest cell, at chemical potentials midway between those of the film's equilibria with its two neighbouring solids. In rev-vdW-DF2's tests of this slab with Cl, CO and an adatom, a finer k-mesh than the energies' moved an energy of adsorption by up to 0.01 eV (0.9%), a wider cell (where the site was the same) by 0.01 eV (0.9%), and more held layers by 0.04 eV (2.9%), where the percentages are of those energies' mean size.", "method": "Plane-wave PAW DFT in our DFT code. rev-vdW-DF2 made the structures and vibrations, from starts that learned potentials proposed, and r²SCAN+rVV10, optB88-vdW and RPBE are single points on those structures. optB88-vdW is close kin to rev-vdW-DF2, so their agreement shows little, and RPBE has no dispersion, so it binds large fragments too weakly. A star marks what is adsorbed. Each fragment is alone in its cell on a clean face, where a film that grows is crowded and rough. Energies are electronic, with no zero-point energy unless they say so. The slab is Al96Ni48, with its lowest 80 atoms held, in a cell of 1.93 nm² by 27.5 Å, with a dipole correction. Its k-mesh is 2×2 shifted for structures and 3×3 for energies, which are extrapolated from a Gaussian smearing of 0.2 eV. Each energy had a search for lower electronic states. rev-vdW-DF2's also tested for a magnet, and the other methods have spin only where it found one. Wavenumbers are with the slab held still, so by the reduced mass the stretch of a bond to one of its atoms is too low, by up to about half where that atom is much the lighter. Reactants and products are each at their lowest found, and apart, from runs that aren't among those timed here. Free molecules and solids were relaxed in rev-vdW-DF2 too, in cells and meshes of their own, and each method has one cutoff for them and the slab. Atoms count as bonded within 1.22 times the sum of their covalent radii plus 0.1 Å, and hollows of different stacking aren't told apart.", "search": "The learned potential PET-MAD began 18 scans and 40 guesses with the bonds half made, and refined the lowest, which it also tried at 24 other places. Another learned potential climbed from 32 copies of the lowest tops. DFT tried 4 of the lowest paths, and a lower one may exist. Moves between sites and conformers are taken to be faster than the step. One calculator jumped between all these structures, which is the likely cause of any warning on its trajectory's energy.", "known_errors": ["Against 15 barriers of small molecules on Ru, Rh, Ir and NiAl, derived from measurements (three are those of functionals that match molecular beams, one of them RPBE), the mean absolute error was 0.41 eV (46% of the mean size) in rev-vdW-DF2, 0.50 (55%) in r²SCAN+rVV10, 0.35 (39%) in optB88-vdW and 0.16 (18%) in RPBE. On average rev-vdW-DF2 put the 7 from the gas 0.56 eV (77%) too low, the 5 splittings on the surface 0.29 eV (31%) too low and the 3 recombinations 0.28 eV (22%) too high. In rev-vdW-DF2, 29 differences between them of over 0.2 eV (0.87 on average) were 58% off, and 86% had the right sign. So rev-vdW-DF2 missed our pass mark (0.2 eV and 25%, with differences under 50% off and 85% right in sign). RPBE met it. Trends between faces are barely tested. No measured case had a halogen, a precursor or a large ligand, or was on Mo or a silicide.", "In all 26 whole reactions that were checked against tabulated enthalpies (of metal halides, carbonyls and RuO₄), all four methods put the way from the gaseous precursor to the film too far uphill, by a mean 1.6 to 1.9 eV a molecule (47% to 57% of the mean size). Their spread doesn't show this error, and how it's shared among the steps is unknown.", "A random 162 steps were searched again on PET-MAD alone, about three times as hard and from another seed. In rev-vdW-DF2 its top was over 0.1 eV lower (about 14% of a typical barrier) in 24, and that much higher in 11. Only 10 of the lower ones were converged saddles that lead to the products, and those were at most 0.5 eV lower.", "As a test of the program alone, VASP made r²SCAN+rVV10 single points on the same structures for 1099 steps of smaller fragments without spin. Its barriers differed from our DFT code's by a mean 0.004 eV (0.6% of their mean size), and by at most 0.03."], "outcome": "The top is a saddle that was converged on DFT's forces, with a negative curvature along its mode. DFT relaxations from its two sides gave the structures before and after it. Those could stop at 0.05 eV/Å, so either may be a shelf and no true minimum.", "top_above_the_reactants_eV": {"rev-vdW-DF2": 0.37, "r²SCAN+rVV10": 0.42, "optB88-vdW": 0.43, "RPBE": 0.23, "range": "0.20 eV, 55% of their mean size (0.06 eV without RPBE)"}, "top_above_the_free_molecule_eV": {"rev-vdW-DF2": -1.61, "r²SCAN+rVV10": -1.66, "optB88-vdW": -1.69, "RPBE": -0.25, "range": "1.44 eV, 111% of their mean size (0.08 eV without RPBE)", "signs": "agree"}, "reaction_energy_eV": {"rev-vdW-DF2": -0.36, "r²SCAN+rVV10": -0.41, "optB88-vdW": -0.31, "RPBE": -0.59, "range": "0.28 eV, 67% of their mean size (0.10 eV without RPBE)", "signs": "agree"}, "rates": {"about": "By transition-state theory, at kT/h over the highest in free energy of the top and the two sides, with no tunnelling, diffusion or count of equivalent paths. Where two fragments meet, a constant is per site, and is to be multiplied by both coverages. The adsorbate's atoms vibrate harmonically on a rigid slab, with imaginary modes and those under 50 cm⁻¹ raised to that, which understates the entropy of what is loosely bound.", "°C": [200, 300, 400], "forward": {"rev-vdW-DF2_zero_point_change_to_the_top_eV": 0.03, "rev-vdW-DF2_prefactor_over_the_top_at_300_°C_per_s": "3.4e+12", "log10_rate_constant_per_s": {"rev-vdW-DF2": [8.2, 9.0, 9.5], "r²SCAN+rVV10": [7.7, 8.6, 9.2], "optB88-vdW": [7.6, 8.5, 9.1], "RPBE": [9.7, 10.2, 10.6], "range": [2.1, 1.7, 1.5], "range_without_RPBE": [0.6, 0.5, 0.4]}}, "backward": {"rev-vdW-DF2_zero_point_change_to_the_top_eV": 0.02, "rev-vdW-DF2_prefactor_over_the_top_at_300_°C_per_s": "1.6e+12", "log10_rate_constant_per_s": {"rev-vdW-DF2": [4.1, 5.5, 6.5], "r²SCAN+rVV10": [3.2, 4.8, 5.9], "optB88-vdW": [4.1, 5.5, 6.5], "RPBE": [3.2, 4.8, 5.9], "range": [0.9, 0.7, 0.6], "range_without_RPBE": [0.9, 0.7, 0.6]}}, "from_the_gas": {"about": "Of an ideal gas that is trapped at every collision, and then either leaves or takes this step, on 15 sites a nm².", "collisions_per_site_and_s_at_10_Pa": [6100.0, 5500.0, 5100.0], "log10_chance_per_collision": {"rev-vdW-DF2": [0.0, 0.0, 0.0], "r²SCAN+rVV10": [0.0, 0.0, 0.0], "optB88-vdW": [0.0, 0.0, 0.0], "RPBE": [-3.7, -4.1, -4.3], "range": [3.7, 4.1, 4.3], "range_without_RPBE": [0.0, 0.0, 0.0]}}}, "in_rev-vdW-DF2": {"apart": {"Al(CH3CH(CH2)CH3)2Cl*": "Al to 1 Al; Cl to 1 Al", "Al(CH3CH(CH2)CH3)Cl*": "Al to 4 Al; Cl to 1 Al", "CH3CH(CH2)CH3*": "C to 1 Al"}, "along_the_path": {"before": {"eV_against_the_top_on_the_structures_mesh": -0.07, "parting_Al1–C2_Å": 2.17, "bonded": "Al to 2 Al; C to 1 Al; Cl to 1 Al"}, "top": {"eV_against_the_top_on_the_structures_mesh": 0.0, "parting_Al1–C2_Å": 2.79, "bonded": "Al to 3 Al; C to 1 Al; Cl to 1 Al"}, "after": {"eV_against_the_top_on_the_structures_mesh": -0.15, "parting_Al1–C2_Å": 3.7, "bonded": "Al to 2 Al; C to 1 Al; Cl to 1 Al"}}, "at_the_top": {"bonds_to_the_slab_Å": {"Al1–Al(s)": [2.55, 3.06, 3.12], "C2–Al(s)": [2.1], "Cl28–Al(s)": [2.47]}, "own_bonds_Å": {"C2–C5": 1.54, "C5–C7": 1.53, "C5–C11": 1.53, "Al1–C15": 1.98, "C15–C18": 1.54, "C18–C20": 1.53, "C18–C24": 1.53, "Al1–Cl28": 2.33}, "bader_charge_e": -1.35, "bader_charges_e": {"Al1": 1.04, "C2": -0.64, "C5": 0.07, "C7": 0.01, "C11": 0.02, "C15": -0.67, "C18": 0.08, "C20": 0.03, "C24": 0.01, "Cl28": -0.88}, "work_function_eV": {"clean": 3.88, "with_it": 3.79}, "largest_move_of_a_slab_atom_Å": 0.39, "wavenumbers_cm-1": "58i 31 36 48 51 63 71 80 103 115 145 148 159 170 186 236 238 244 271 298 315 337 370 375 394 413 525 580 615 638 799 800 887 894 928 930 936 939 984 1008 1038 1050 1137 1145 1152 1158 1178 1216 1274 1288 1298 1303 1341 1342 1348 1361 1367 1383 1417 1425 1430 1435 1443 1446 1447 1451 2766 2806 2830 2895 2897 2901 2916 2923 2927 2943 2956 2959 2987 2987 2991 2992 2998 3002", "structure_Å": "Al1 0.00 0.00 2.31; C2 2.43 1.37 2.35; H3 1.74 1.02 3.15; H4 3.24 0.62 2.38; C5 2.95 2.72 2.88; H6 3.46 3.26 2.05; C7 1.81 3.61 3.38; H8 1.31 3.14 4.25; H9 1.04 3.75 2.60; H10 2.17 4.60 3.68; C11 4.00 2.52 3.98; H12 4.38 3.48 4.35; H13 4.85 1.93 3.61; H14 3.57 1.98 4.84; C15 -0.84 0.13 4.10; H16 -0.17 0.59 4.85; H17 -1.00 -0.91 4.43; C18 -2.18 0.89 4.04; H19 -2.76 0.50 3.18; C20 -3.02 0.65 5.30; H21 -3.98 1.18 5.25; H22 -3.22 -0.42 5.45; H23 -2.48 1.02 6.20; C24 -1.96 2.38 3.82; H25 -2.92 2.92 3.73; H26 -1.40 2.83 4.65; H27 -1.38 2.57 2.89; Cl28 1.59 -1.70 2.43; Al(s) -0.78 0.77 0.01; Al(s) 1.91 1.30 0.32; Al(s) -0.58 -1.93 -0.08; Al(s) 2.46 -1.63 0.11"}}, "notes": ["Whatever has over nine atoms other than H is in a wider cell than the rest. Each energy is taken against its own cell's clean slab.", "No barrier was sought between the gas and its adsorbed state."], "run_times": ["a search for a fragment's poses with the learned potential PET-MAD (172 atoms): 1,575 s on 16 vCPUs (Intel Xeon).", "a search for a step's saddles with the learned potential PET-MAD (172 atoms): 2,193 s on 16 vCPUs (Intel Xeon).", "rev-vdW-DF2 search for a saddle and its ends in our DFT code, with the learned potential PET-MAD choosing the steps, 2 runs (172 atoms): 832 to 2,307 s each on 16 vCPUs (AMD EPYC, Intel Xeon).", "rev-vdW-DF2 relaxation of a slab in our DFT code (144 atoms): 128 s on 16 vCPUs (Intel Xeon).", "rev-vdW-DF2 single point on a slab in our DFT code, with a search for lower electronic states, 2 runs (144 atoms): 99 to 707 s each on 16 vCPUs (AMD EPYC, Intel Xeon).", "r²SCAN+rVV10 single point on a slab in our DFT code, with a search for lower electronic states, 2 runs (144 to 172 atoms): 380 to 516 s each on 16 vCPUs (Intel Xeon).", "optB88-vdW single point on a slab in our DFT code, with a search for lower electronic states, 2 runs (144 to 172 atoms): 102 to 506 s each on 16 vCPUs (AMD EPYC, Intel Xeon).", "RPBE single point on a slab in our DFT code, with a search for lower electronic states, 2 runs (144 to 172 atoms): 76 to 140 s each on 16 vCPUs (AMD EPYC, Intel Xeon).", "searches for saddles and their ends with a learned potential, and not DFT (172 atoms): 27 s on one shared H100.", "a run of our DFT code that needed more memory (172 atoms): 334 s on 16 vCPUs (AMD EPYC).", "rev-vdW-DF2 single point on a slab in our DFT code, with a search for lower electronic states (172 atoms): 466 s on 32 vCPUs (Intel Xeon).", "rev-vdW-DF2 force constants of an adsorbate by finite differences in our DFT code, 5 runs (172 atoms): 1,180 to 3,011 s each on 16 vCPUs (AMD EPYC, Intel Xeon)."]}